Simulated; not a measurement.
{"formula": "TiWB", "space_group": "Fmmm", "property": "plasma frequency and Fermi velocity", "method": {"name": "r²SCAN", "program": "The DFT code and BoltzTraP2 26.3.1", "known_error": "In our tests on 28 metals, its plasma frequencies missed the measured ones by 13% in the median and were mostly too high, most of all in the magnets Fe and FeSn, at 1.7 and 2.6 times the measured."}, "notes": ["BoltzTraP2 interpolated the bands from 1166 irreducible k-points. The sums over the Fermi surface are at 300 K, without spin–orbit coupling. The plasma frequency is Drude's, unscreened. All electrons are taken to have one mean free path λ, which isn't calculated. Correlations that make electrons heavier are left out."], "values": {"plasma_frequency_eV": 4.32, "rms_fermi_velocity_1e5_m_per_s": 3.83, "resistivity_times_mean_free_path_1e-16_ohm_m2": 10.7, "lowest_plasma_frequency_eV": 3.33, "highest_plasma_frequency_eV": 5.4, "resistivity_times_mean_free_path_along_best_axis_1e-16_ohm_m2": 7.24, "resistivity_times_mean_free_path_along_worst_axis_1e-16_ohm_m2": 16.1}, "structure": {"cell": {"a": 4.666, "b": 7.786, "c": 8.068}, "sites": [["Ti", "8h", 0, 0.1688, 0], ["W", "8i", 0, 0, 0.3363], ["B", "8f", 0.25, 0.25, 0.25]], "relaxed_in": "r²SCAN", "starting_structure": "a calculated one from the Alexandria database"}, "ground_state": {"method": "r²SCAN", "program": "dft", "energy_above_hull_meV_per_atom": 80, "magnetic_order": "none"}, "notes_on_the_results": {"notes": ["The plasma frequency is 5.40 eV along a, 3.96 along c and 3.33 along b, with a root mean square of 4.32. On their own k-mesh, these sums have 0.59 states per eV and atom at the Fermi level.", "The resistivity times λ is 7.24 × 10⁻¹⁶ Ω m² along a, 12.7 along c and 16.1 along b, with a harmonic mean of 10.7.", "The remaining notes are on the crystal's structure and ground state.", "Another structure of this formula, one from Alexandria in space group Cmcm, lies 73 meV per atom below the crystal."]}, "run_times": {"this_property": ["r²SCAN single point with band energies, 3 runs (6 atoms, 9×9×9 k-mesh): from 8 s (bands at 171 k-points) to 17 s (bands at 320 k-points) on 4 vCPUs, summing to 41 s.", "r²SCAN single point with band energies, 2 runs (6 atoms, 9×9×9 k-mesh): 3 s (bands at 450 k-points) and 10 s (bands at 1,166 k-points) on 16 vCPUs.", "BoltzTraP2, band interpolation and Boltzmann transport, 3 runs (6 atoms, 4 bands): from 4 s (171 irreducible k-points) to 9 s (1,166 irreducible k-points) on 4 vCPUs (Intel Xeon), summing to 18 s.", "Together these used 7.4 vCPU-minutes."]}}